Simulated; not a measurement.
{"formula": "LuTiO3", "space_group": "Pnma", "property": "Bader charges", "method": {"name": "r²SCAN+U (U = 1.4 eV on Ti), with Bader's analysis of the density", "program": "our DFT code", "known_error": "In our tests on over 100 crystals, our DFT code's and VASP's mean charges of an element differed by 0.01 e in the median, and by about 0.3 e at most, in perchlorates, where our DFT code's match a calculation with all the electrons."}, "notes": ["A Bader charge is not an oxidation state: in a salt it's usually smaller, and in an alloy it also counts how the atoms share the space.", "Our own script averages the atoms' charges, and gives any maximum of the density on a bond between two like atoms of a non-metal or metalloid to those atoms.", "The remaining notes are on the crystal's structure and ground state.", "r²SCAN+U can choose the wrong magnetic order, or give one to a crystal that really has none.", "A U can give moments to a compound with one d electron that really has none, as it does the metal SrVO₃, and VO₂, whose ions really pair."], "structure": {"cell": {"a": 5.66, "b": 7.578, "c": 5.261}, "sites": [["Lu", "4c", 0.0759, 0.25, 0.4753], ["Ti", "4a", 0, 0, 0], ["O", "4c", 0.4475, 0.25, 0.6358], ["O", "8d", 0.1865, 0.5633, 0.6878]], "relaxed_in": "r²SCAN+U (U = 1.4 eV on Ti)", "starting_structure": "a calculated one from the Open Quantum Materials Database"}, "values": {"mean_charges_e": {"Lu": 2.19, "Ti": 2.03, "O": -1.41}, "mean_basin_volumes_Å3": {"Lu": 11.6, "Ti": 7.8, "O": 12.3}}, "ground_state": {"method": "r²SCAN+U", "program": "our DFT code", "energy_above_hull_meV_per_atom": 0, "magnetic_order": "ferromagnetic"}, "run_times": {"this_property": ["Our DFT code, r²SCAN+U single point with Bader charges (20 atoms, 200 k-points, spin-polarised): 37 s on 16 vCPUs (AMD EPYC)."]}}